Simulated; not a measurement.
{"formula": "RaUO4", "space_group": "Pbcm", "property": "electric field gradients and quadrupole couplings", "method": {"name": "r²SCAN", "program": "dft", "known_error": "In our tests on 74 crystals, 83 quadrupole couplings of various elements lay typically 10% from the measured ones, and within 25% four times in five, though small ones can be far off."}, "notes": ["The gradients are for atoms at rest. Vzz is the tensor's principal value of largest size. A coupling is the size of eQVzz/h, for the isotope's tabulated quadrupole moment Q (Stone, IAEA, INDC(NDS)-0833, 2021). A site's number counts its element's sites in the structure's order. The gradients are calculated with harder PAW data than usual, which can change the gradients at elements other than U by about a tenth.", "Spin–orbit coupling is left out, which can move the gradients at and beside U. In our tests it moved some heavy elements' by next to nothing, and Bi's in Bi₂Se₃ by over half.", "The remaining notes are on the crystal's structure and ground state.", "Nearly all the compounds of Ra from which the hull is built are copies of like elements' compounds, so a missing competing phase is likelier than usual.", "Where empty 5f levels set the gap, that in r²SCAN can be far narrower than a hybrid functional's, and we haven't tested it against measurement.", "With spin–orbit coupling a gap in r²SCAN is usually too narrow, so it needn't be nearer the real one than the gap without."], "caution": "Some of these results are doubtful; see the notes after them.", "values": {"sites": {"Ra": {"Vzz_1e21_V_per_m2": 13.7, "asymmetry": 0.61}, "U": {"Vzz_1e21_V_per_m2": 45.2, "asymmetry": 0.38, "Vzz_axis": "towards a neighbouring O"}, "O1": {"Vzz_1e21_V_per_m2": 1.6, "asymmetry": 0.93, "isotope": "17O", "quadrupole_coupling_size_MHz": 0.987, "highest_NQR_line_MHz": 0.264}, "O2": {"Vzz_1e21_V_per_m2": -2.23, "asymmetry": 0.26, "isotope": "17O", "quadrupole_coupling_size_MHz": 1.38, "highest_NQR_line_MHz": 0.408}, "O3": {"Vzz_1e21_V_per_m2": 1.71, "asymmetry": 0.44, "isotope": "17O", "quadrupole_coupling_size_MHz": 1.06, "highest_NQR_line_MHz": 0.306}}}, "structure": {"cell": {"a": 5.944, "b": 8.228, "c": 8.31}, "sites": [["Ra", "4d", 0.4813, 0.1968, 0.25], ["U", "4a", 0, 0, 0], ["O", "4c", 0.1382, 0.25, 0], ["O", "4d", 0.111, 0.524, 0.25], ["O", "8e", 0.2916, 0.5722, 0.5641]], "relaxed_in": "r²SCAN", "starting_structure": "a guess, made by putting other elements into another crystal's structure, with its cell estimated from like compounds, by learned potentials and a fit to DFT's volumes"}, "ground_state": {"method": "r²SCAN", "program": "dft", "energy_above_hull_meV_per_atom": 0, "magnetic_order": "none"}, "notes_on_the_results": {"notes": ["Where the asymmetry is near 1, Vzz's sign and axis say little.", "The remaining notes are on the crystal's structure and ground state.", "An estimate puts this formula's other structure higher. It rests on a stored DFT result in the DFT code's r²SCAN+rVV10, shifted by a fit to the scale of the DFT code's r²SCAN. Only the shift depends on a structure that a learned potential relaxed."]}, "run_times": {"this_property": ["r²SCAN single point with electric field gradients (24 atoms, 120 k-points, 800 eV cutoff): 85 s on 16 vCPUs (Intel Xeon)."]}}